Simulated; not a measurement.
{"formula": "Sr2CuO2Cl", "space_group": "R-3m", "property": "large polarons", "method": {"name": "r²SCAN, by Fröhlich's model and Feynman's solution of it, from the band masses, the Born charges and the vibrations at Γ", "program": "dft", "known_error": "In our tests on six simple semiconductors and halides, the electrons' coupling lay within 20% of the value that follows from measurements in five (listed by Devreese, arXiv:cond-mat/0004497) and was half of it in CuCl (whose measured phonon we took from memory), and holes, edges of d or f bands and compounds of Pb, Bi or Po weren't tested."}, "notes": ["Masses are in electron masses, at the polar phonons' energy from each band edge, and α is the Fröhlich coupling. The model leaves out short-range forces, which can trap a carrier whatever its α.", "Here k is in the reciprocal vectors of the cell that is given.", "The remaining notes are on the crystal's structure and ground state.", "r²SCAN puts Cu's and Ag's filled d levels too high, so such a compound's gap is typically 0.8 to 1.5 eV too narrow, and can close."], "caution": "Some of these results are doubtful; see the notes after them.", "values": {"electron_frohlich_coupling": 2.51, "electron_polaron_binding_meV": 93, "electron_polaron_mass_m_e": 1.1, "hole_frohlich_coupling": 13.6, "hole_polaron_binding_meV": null, "hole_polaron_mass_m_e": null, "mean_longitudinal_polar_phonon_meV": 36}, "structure": {"cell": {"a": 4.012, "c": 27.456}, "sites": [["Sr", "6c", 0, 0, 0.2441], ["Cu", "3a", 0, 0, 0], ["O", "6c", 0, 0, 0.0653], ["Cl", "3b", 0, 0, 0.5]], "relaxed_in": "r²SCAN", "starting_structure": "a measured one from the Crystallography Open Database"}, "ground_state": {"method": "r²SCAN", "program": "dft", "energy_above_hull_meV_per_atom": 0, "magnetic_order": "none"}, "notes_on_the_results": {"notes": ["ε∞ is 3.48 and ε₀ is 7.35, and 1/ε∞ − 1/ε₀, as a mean over directions, is 0.152. The longitudinal polar modes that screen most lie between 20 and 52 meV.", "Electrons, at Γ: the conductivity mass is 0.68, and α uses ⟨√m⟩² = 0.68. Summed over the polar modes, α is 2.51, and with a mean phonon of 36 meV the length √(ħ/2mω) is 12.5 Å. The polaron is bound by 93.0 meV, and its mass is 1.1. Another valley at the zone-boundary point k = (0.5, 0, 0.5), 0.07 eV further from the gap, is left out.", "Holes, at the zone-boundary point k = (0.5, 0, 0.5): the conductivity mass is 12, and α uses ⟨√m⟩² = 19. Summed over the polar modes, α is 13.58, and with a mean phonon of 36 meV the length √(ħ/2mω) is 2.3 Å. The polaron is bound by 810 meV, and its mass is 43000. With the band's anisotropy, the coupling is taken to add to the polaron's mass as α = 21.06 would in a round band. By direction and band, the masses run from about 4.6 to 190 or more, so one mass stands for them only roughly. The polaron's binding and mass count as no value, since so strongly coupled a carrier may well trap itself and hop, which a large polaron's model doesn't describe.", "The remaining notes are on the crystal's structure and ground state.", "The crystal's relaxation began in space group P3_121 with 18 atoms in the primitive cell, and ended within 0.03 Å of the higher symmetry of space group R-3m."]}, "run_times": {"this_property": ["r²SCAN DFPT Γ-point phonons, permittivity and Born charges with their ground state (6 atoms, 121 k-points, further k-points of its own for the field's response): 21 s on 4 vCPUs (Intel Xeon 6975P-C).", "r²SCAN single point with band energies, 4 runs (6 atoms, 100 k-points): from 6 s (bands at 5 k-points) to 13 s (bands at 98 k-points) on 4 vCPUs (AMD EPYC), summing to 35 s.", "Together these used 3.7 vCPU-minutes."]}}